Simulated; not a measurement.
{"formula": "ThSi2", "space_group": "P6/mmm", "property": "relaxed structure and ground state", "method": {"name": "LDA", "program": "dft", "in_general": "The crystal is relaxed with density functional theory in a plane-wave PAW code, using LDA, the local density approximation, with spin. DFT starts from a learned potential's guess (PET-MAD or PET-OMat) where that lies near the starting structure, and from the starting structure too where the guess goes far. A few collinear magnetic orders are tried wherever a moment survives, and the relaxation keeps the starting symmetry unless such an order lowers it. All this is at 0 K, for perfectly ordered crystals, without zero-point energy, spin–orbit coupling, a Hubbard U or long-range dispersion forces.", "caveats": ["Its PAW files were made for PBE, and in tests two programs' LDA formation energies typically differed by 0.01 eV per atom, and by 0.02 in oxides.", "Real samples usually lack some of their Si. This is the ideal structure, with none missing."]}, "notes": ["Thorium has no stable isotope, so this crystal is radioactive."], "values": {"volume_Å3_per_atom": 19.59, "density_g_per_cm3": 8.14, "formation_energy_eV_per_atom": -0.662, "band_gap_eV": 0.0, "magnetic_order": "none"}, "structure": {"cell": {"a": 4.065, "c": 4.108}, "sites": [["Th", "1a", 0, 0, 0], ["Si", "2d", "1/3", "2/3", 0.5]], "relaxed_in": "LDA", "starting_structure": "a measured one from the Crystallography Open Database", "before_relaxation": {"space_group": "P6/mmm", "cell": {"a": 4.136, "c": 4.126}, "sites": [["Th", "1a", 0, 0, 0], ["Si", "2d", "1/3", "2/3", 0.5]]}}, "measured": ["Measured at an unlisted temperature: a = 4.136 Å and c = 4.126 Å (Brown, Acta Crystallographica 14, 860, 1961; COD 2310354). The relaxed volume is 3.8% smaller."], "notes_on_the_results": {"notes": ["Relaxed ThSi₂: space group P6/mmm, 3 atoms in the primitive cell, 19.59 Å³ per atom, 8.14 g/cm³", "Neighbours: Th has 12 Si at 3.12 Å. Si has 3 Si at 2.35 Å and 6 Th at 3.12 Å.", "Formation energy: −0.662 eV per atom, from fcc Th (space group Fm-3m) and Si (space group Fd-3m).", "Magnetism: no moments. No lower state came from starting with parallel or opposed spins.", "Band gap (LDA): none, so it is a metal. The density of states at the Fermi level, averaged over about 0.1 eV, is 0.48 per eV per atom."]}, "run_times": {"this_calculation": ["LDA single point, 11 runs: from 3 s (3 atoms, 9×9×9 k-mesh, light settings) to 6 s (6 atoms, 450 k-points, spin-polarised, light settings) on 4 vCPUs (Intel Xeon), summing to 45 s.", "LDA relaxation, 2 runs (3 atoms, 5 steps): 7 s (810 k-points) and 10 s (16×16×16 k-mesh) on 4 vCPUs (Intel Xeon).", "LDA single point with band energies (3 atoms, 10×10×10 k-mesh, bands at 278 k-points): 5 s on 4 vCPUs (Intel Xeon).", "Together these used 4.5 vCPU-minutes."]}}